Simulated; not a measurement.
{"formula": "Hg3Se2Br2", "space_group": "C2/m", "property": "the band gap in the modified Becke–Johnson potential, a semilocal stand-in for a hybrid", "method": {"name": "the mBJ potential, starting from the crystal as relaxed in r²SCAN+rVV10", "program": "VASP 6.6.1", "run_in": "mBJ", "in_general": "Tran and Blaha's potential (2009) is made for gaps. It is self-consistent on the ground state's structure and magnetic order, without spin–orbit coupling. In our tests against measured gaps, it erred by 0.2 eV without bias for 29 common s–p semiconductors, where r²SCAN was 0.55 too low. mBJ averaged 0.7 too low for wide-gap insulators, 0.4 for empty d shells and 1.3 for copper(I). Open d shells can be far off. VASP gives the potential and its levels, and our own scripts find the band edges.", "caveats": ["The authors of mBJ fitted its two parameters to the measured band gaps of 23 solids, and this crystal may have been among them."]}, "structure": {"cell": {"a": 17.515, "b": 9.339, "c": 9.889, "beta": 90.53}, "sites": [["Hg", "4e", 0.25, 0.25, 0], ["Hg", "4g", 0, 0.2382, 0], ["Hg", "4i", 0.2262, 0, 0.2842], ["Hg", "4i", 0.4723, 0, 0.7263], ["Hg", "8j", 0.1231, 0.224, 0.7044], ["Se", "8j", 0.0202, 0.232, 0.2535], ["Se", "8j", 0.2334, 0.268, 0.2538], ["Br", "4i", 0.1173, 0, 0.5057], ["Br", "4i", 0.1272, 0, 0.9764], ["Br", "4i", 0.3762, 0, 0.4718], ["Br", "4i", 0.3768, 0, 0.0259]], "relaxed_in": "r²SCAN+rVV10", "starting_structure": "a measured one from the Crystallography Open Database"}, "values": {"band_gap_in_mBJ_in_eV": 2.4, "excess_of_the_least_direct_gap_over_the_band_gap_in_mBJ_in_eV": 0.08}, "notes_on_the_results": {"notes": ["Band gap in mBJ, by VASP, on the structure that r²SCAN+rVV10 gave: 2.40 eV, indirect, from the zone-boundary point k = (1, 0, 0) to Γ. The least direct gap is 2.49 eV, at Γ. Here k is in the reciprocal axes of the conventional cell.", "The potential's strength c, which follows from the cell's mean of |∇ρ|/ρ, is 1.30. Becke and Johnson's own potential has c = 1.", "Band gap in r²SCAN+rVV10 itself, by our DFT code in the ground state: 1.75 eV, indirect, from the zone-boundary point k = (1, 0, 0) to Γ."]}, "run_times": {"this_calculation": ["VASP, mBJ ground state and band-edge search (28 atoms, 18 k-points): 2.9 h on 16 vCPUs (AMD EPYC)."]}}